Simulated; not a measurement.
{"formula": "Sr2AcSbO6", "space_group": "P2_1/c", "property": "refractive index and optical absorption", "method": {"name": "r²SCAN by independent particles, moved to HSE06's gap, without excitons, local fields, phonons or spin–orbit coupling", "program": "dft", "known_error": "In our tests on 54 crystals with direct gaps over 1.2 eV, it missed the refractive index measured below the gap by 3% on average, while Abbe numbers were about a quarter too high, and absorption near the edge was often only half the measured."}, "notes": ["If p, d or f levels of Sb form a band edge, spin–orbit coupling mixes them, which can brighten a weak or forbidden transition, though not one that parity forbids, and can shrink the spread between polarisations.", "The remaining notes are on the crystal's structure and ground state.", "The gap in r²SCAN is typically 20 to 30% too narrow, by our tests."], "structure": {"cell": {"a": 5.944, "b": 6.157, "c": 10.367, "beta": 124.53}, "sites": [["Sr", "4e", 0.2612, 0.0469, 0.7469], ["Ac", "2a", 0, 0, 0], ["Sb", "2d", 0.5, 0, 0.5], ["O", "4e", 0.1747, 0.0489, 0.2795], ["O", "4e", 0.2755, 0.6786, 0.0478], ["O", "4e", 0.3937, 0.2318, 0.0652]], "relaxed_in": "r²SCAN", "starting_structure": "a calculated one from the Alexandria database"}, "values": {"refractive_index_at_long_wavelengths": 1.88, "electronic_permittivity": 3.53, "refractive_index_at_589_nm": 1.91, "refractive_index_at_589_nm_by_polarisation": {"nearly perpendicular to the ab plane": 1.89, "along b": 1.91, "at 6° from a": 1.91}, "birefringence_at_long_wavelengths": 0.018, "birefringence_at_589_nm": 0.019, "abbe_number": 45, "onset_of_direct_absorption_at_1_per_μm_eV": 5.77, "onset_above_band_gap_eV": 0.78, "onset_of_direct_absorption_at_10_per_μm_eV": 6.13, "direct_absorption_at_589_nm_per_μm": 0, "efficiency_of_an_ideal_solar_cell_0.5_μm_thick_by_direct_absorption_percent": 0.0}, "ground_state": {"method": "r²SCAN", "program": "dft", "energy_above_hull_meV_per_atom": 15, "magnetic_order": "none"}, "notes_on_the_results": {"notes": ["Every transition is moved up by 0.99 eV, which makes the least direct gap 5.43 eV, as in HSE06. The band gap in HSE06 is 4.99 eV, and without phonons nothing is absorbed between the two.", "The transition across r²SCAN's least direct gap, at Γ, is forbidden or nearly so: its Kane energy 2|p|²/m is under 0.01 eV. The first transition at that point whose mean Kane energy is 1 eV or more lies 0.31 eV higher.", "Direct absorption that is under 1 per μm, but can still matter in a thick piece, begins at the least direct gap of 5.43 eV.", "Some polarisation reaches 1 per μm at 5.74 eV, and at 5.87 eV all of them do, a spread of 0.14 eV. The first polarisation lies nearly perpendicular to the ab plane and the last at 18° from a, 75° apart.", "Up to 12 eV, the mean ε₂, smoothed by 0.1 eV, has peaks of 2.2 at 6.8 eV and 6.0 at 9.5 eV.", "Spin–orbit coupling, which is left out, narrows the band gap by 0.09 eV, but hardly changes the least direct one.", "The onsets share the error of HSE06's gap. In our tests on crystals other than halides to which it gave 4 to 6 eV, HSE06 missed 14 measured band gaps by 0.4 eV on average, nearly always too narrow, and 28 edges of absorption by as much, either way."]}, "run_times": {"this_property": ["HSE06 single point with band energies (20 atoms, 24 k-points, bands at 7 k-points): 31 s on 32 vCPUs (Intel Xeon).", "r²SCAN single point with independent-particle optics, 2 runs (20 atoms, 60 k-points): 60 s (1 k-point for the optics, 81 empty bands) and 21 min (109 empty bands, k·p interpolation between the k-points) on 4 vCPUs (Intel Xeon).", "Together these used 1.7 vCPU-hours."]}}